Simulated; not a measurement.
{"formula": "NbRhSe4", "space_group": "Pmn2_1", "property": "electric field gradients and quadrupole couplings", "method": {"name": "r²SCAN+rVV10", "program": "dft", "known_error": "In our tests on 74 crystals, 83 quadrupole couplings of various elements lay typically 10% from the measured ones, and within 25% four times in five, though small ones can be far off."}, "notes": ["The gradients are for atoms at rest. Vzz is the tensor's principal value of largest size. A coupling is the size of eQVzz/h, for the isotope's tabulated quadrupole moment Q (Stone, IAEA, INDC(NDS)-0833, 2021). A site's number counts its element's sites in the structure's order."], "caution": "The crystal's structure or ground state is in some doubt; see the notes after the results.", "structure": {"cell": {"a": 3.58, "b": 11.828, "c": 12.318}, "sites": [["Rh", "2a", 0, 0.032, 0], ["Rh", "2a", 0, 0.2455, 0.4954], ["Nb", "2a", 0, 0.5511, 1.0017], ["Nb", "2a", 0, 0.7637, 0.496], ["Se", "2a", 0, 0.0627, 0.394], ["Se", "2a", 0, 0.1821, 0.8564], ["Se", "2a", 0, 0.3485, 0.1109], ["Se", "2a", 0, 0.394, 0.6412], ["Se", "2a", 0, 0.5614, 0.3887], ["Se", "2a", 0, 0.6967, 0.8606], ["Se", "2a", 0, 0.8492, 0.1008], ["Se", "2a", 0, 0.9117, 0.6353]], "relaxed_in": "r²SCAN+rVV10", "starting_structure": "a guess, made by putting other elements into another crystal's structure, and relaxing or resizing it with learned potentials"}, "values": {"sites": {"Rh1": {"Vzz_1e21_V_per_m2": 3.34, "asymmetry": 0.22}, "Rh2": {"Vzz_1e21_V_per_m2": 3.85, "asymmetry": 0.25}, "Nb1": {"Vzz_1e21_V_per_m2": -7.62, "asymmetry": 0.22, "Vzz_axis": "at 27° to its shortest bond (to Se)", "isotope": "93Nb", "quadrupole_coupling_size_MHz": 59.0, "highest_NQR_line_MHz": 9.79}, "Nb2": {"Vzz_1e21_V_per_m2": -7.71, "asymmetry": 0.29, "Vzz_axis": "at 26° to its shortest bond (to Se)", "isotope": "93Nb", "quadrupole_coupling_size_MHz": 59.7, "highest_NQR_line_MHz": 9.88}, "Se1": {"Vzz_1e21_V_per_m2": -8.28, "asymmetry": 0.11}, "Se2": {"Vzz_1e21_V_per_m2": 18.1, "asymmetry": 0.11}, "Se3": {"Vzz_1e21_V_per_m2": -6.66, "asymmetry": 0.54}, "Se4": {"Vzz_1e21_V_per_m2": 18.4, "asymmetry": 0.11}, "Se5": {"Vzz_1e21_V_per_m2": -7.17, "asymmetry": 0.46}, "Se6": {"Vzz_1e21_V_per_m2": -21.7, "asymmetry": 0.14}, "Se7": {"Vzz_1e21_V_per_m2": -8.66, "asymmetry": 0.24}, "Se8": {"Vzz_1e21_V_per_m2": -21.4, "asymmetry": 0.14}}}, "ground_state": {"method": "r²SCAN+rVV10", "program": "dft", "energy_above_hull_meV_per_atom": 0, "magnetic_order": "none"}, "notes_on_the_results": {"notes": ["By Löwdin's projections, Nb1's d orbitals hold 4.00 electrons, and dxy + dx²−y² − (dxz + dyz)/2 − dz² is −0.23, with z along the axis of Vzz; Nb2's d orbitals hold 3.99 electrons, and dxy + dx²−y² − (dxz + dyz)/2 − dz² is −0.23, with z along the axis of Vzz. These counts move charge from anions to cations, so they compare only between sites with like neighbours, and to about 0.03 electron. A positive imbalance makes Vzz more positive, but uneven p orbitals, which aren't counted, often outweigh it.", "The remaining notes are on the crystal's structure and ground state.", "In r²SCAN+rVV10, a gap as narrow as this crystal's is often half the real one, or less."]}, "run_times": {"this_property": ["r²SCAN+rVV10 single point with electric field gradients, 2 runs (24 atoms): 83 s (180 k-points) and 4.2 min (384 k-points) on 16 vCPUs (Intel Xeon).", "r²SCAN+rVV10 single point (24 atoms, 180 k-points): 1.9 min on 16 vCPUs (Intel Xeon).", "Together these used 2.0 vCPU-hours."]}}